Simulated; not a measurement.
{"formula": "LiU3O8", "space_group": "Amm2", "property": "altermagnetism and spin splitting", "method": {"name": "r²SCAN+U (U = 1 eV on uranium)", "program": "dft", "known_error": "Its classing of a given order agreed with a second analysis for all 137 antiferromagnets in our tests, so it is as sure as the calculated order and structure."}, "notes": ["These values belong to the calculated collinear order, which may well not be the real one, and another order would have others.", "The values leave out spin–orbit coupling.", "The remaining notes are on the crystal's structure and ground state.", "The moments on uranium are the spins alone, without the orbital moment, which opposes the spin and is usually as large or larger. The real moments on uranium, and their order, may be quite different, or they may vanish.", "In our tests on UO₂, CeO₂ and CeF₃, the gap in r²SCAN+U was about 1 to 3 eV too narrow (against the measured gaps in Chen and Kaltsoyannis, J. Phys. Chem. C 126, 11426, 2022; Lukens et al., Chemical Science, 2023; and Itoh et al., Journal of Luminescence, 2009).", "With spin–orbit coupling a gap in r²SCAN+U is usually too narrow, so it needn't be nearer the real one than the gap without.", "r²SCAN+U can choose the wrong magnetic order, or give one to a crystal that really has none."], "structure": {"cell": {"a": 4.208, "b": 11.951, "c": 6.843}, "sites": [["Li", "2a", 0, 0, 0], ["U", "2b", 0.5, 0, 0.3531], ["U", "4e", 0.5, 0.1786, 0.8751], ["O", "2a", 0, 0, 0.3031], ["O", "2b", 0.5, 0, 0.961], ["O", "4d", 0, 0.1587, 0.888], ["O", "4e", 0.5, 0.1261, 0.5761], ["O", "4e", 0.5, 0.1673, 0.2026]], "relaxed_in": "r²SCAN+U (U = 1 eV on uranium)", "starting_structure": "a calculated one from the Materials Project"}, "values": {"is_altermagnet": false, "largest_spin_moment_within_a_sphere_μB": 0.91}, "ground_state": {"method": "r²SCAN+U", "program": "dft", "energy_above_hull_meV_per_atom": 2, "magnetic_order": "antiferromagnetic"}, "notes_on_the_results": {"notes": ["In the calculated order, spins are parallel out to 3.82 Å, and opposed in all of the U1–U2 pairs at 3.84 Å and in all at 3.91 Å. An element's sites are numbered as they come in the structure. The real crystal's pattern can be another.", "It isn't an altermagnet, since a translation takes one spin's atoms to the other's, which makes the two spins' bands the same at every k-point. None of the orders that were searched is one."]}}